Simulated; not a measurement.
{"formula": "BaMg2P2", "space_group": "P-3m1", "property": "point defect", "of": {"defect": "K on Ba's site"}, "method": {"name": "HSE06 supercell at one k-point, with the atoms held where r²SCAN+rVV10 left them after a search in PBEsol, and corrected for its size", "program": "VASP 6.6.1, with our DFT code for the band gap and the permittivities, and pydefect 0.10.1 for the correction", "known_error": "Only two deep acceptors' levels were checked, which were 0.06 and 0.13 eV deeper than measured."}, "notes": ["Charges from +3 to −1 were calculated, in a supercell of 50 atoms whose images lie 10.7 Å apart. There, at one mean-value k-point, away from Γ, VASP relaxed 17 defect structures with PBEsol, and then, with r²SCAN+rVV10, the best at each charge that the defect held. A relaxation stops, often at its first step in the second functional, once it is predicted to gain under 4 meV more in the first or 8 meV in the second, and that gain is counted. One that runs out of steps may have up to 50 meV left. The size correction (after Kumagai and Oba) uses a static permittivity of 13.3 to 15.6 by axis.", "Only the nearest neighbours are listed, so longer bonds may be left out.", "A shallow level's depth isn't the hybrid's own, since the model takes its mass and permittivity from the study in r²SCAN.", "The remaining notes are on the crystal's structure and ground state.", "The gap in r²SCAN+rVV10 is typically 20 to 30% too narrow, by our tests."], "caution": "Some of these results are doubtful; see the notes after them.", "values": {"host_band_gap_eV": 1.79, "stable_charges": [0, -1], "transition_levels": [{"charges": "0/-1", "above_valence_band_eV": 0.05, "below_conduction_band_eV": 1.74, "kind": "shallow acceptor"}]}, "structure": {"cell": {"a": 4.354, "c": 7.581}, "sites": [["Ba", "1a", 0, 0, 0], ["Mg", "2d", "1/3", "2/3", 0.3772], ["P", "2d", "1/3", "2/3", 0.7231]], "relaxed_in": "r²SCAN+rVV10", "starting_structure": "a calculated one from the Materials Project"}, "ground_state": {"method": "r²SCAN+rVV10", "program": "our DFT code", "energy_above_hull_meV_per_atom": 0, "magnetic_order": "none"}, "notes_on_the_results": {"notes": ["VASP then ran HSE06 on two of the defect's structures and on the perfect cell, with the atoms held. Those are the states that were stable in r²SCAN or might become so, and the hybrid hasn't tested any other charge. The valence-band top is the perfect cell's highest level, moved by r²SCAN's step from its k-point to the true top, and the gap of 1.8 eV is HSE06's by our DFT code.", "As the Fermi level rises through the gap, the defect's charge goes from 0 to −1. (0/−1) is shallow: no deeper state of its hole was found, and a hydrogen-like model with a calculated band mass of 0.66 free-electron masses binds it by roughly 0.046 eV. No positive state was found to be stable in the gap.", "Counting from the valence-band top, the study from r²SCAN+rVV10's energies, in the same gap, has (0/−1) shallow, about 0.046 eV from the valence-band top by a hydrogen-like model.", "At a charge of −1, it has 6 P at 3.31 Å and 6 Mg at 3.78 Å, where Ba had 6 P at 3.27 Å and 6 Mg at 3.81 Å.", "In HSE06 some of the charge is in a band at a charge of 0, so that state is left out.", "These further numbers aren't settled. A state at a charge of 0 isn't counted, since some of the charge is in a band. If it is counted, then by HSE06's own states, at 0 and −1, (0/−1) lies 0.03 eV above the valence-band top. The energy of so spread a hole depends on the cell. At its one k-point, the perfect crystal's highest filled level lies 0.26 eV below the valence-band top, and the hole gains up to 0.11 eV by exchange with itself."]}, "run_times": {"this_property": ["Our DFT code, r²SCAN single point, 2 runs (5 atoms): 5 s (81 k-points) and 7 s (375 k-points) on 4 vCPUs (AMD EPYC).", "Our DFT code, r²SCAN single point with band energies, 4 runs (5 atoms): from 4 s (81 k-points, bands at 12 k-points) to 7 s (81 k-points, bands at 68 k-points) on 4 vCPUs (AMD EPYC), summing to 23 s.", "Our DFT code, HSE06 single point (5 atoms, 144 k-points): 18 s on 16 vCPUs (AMD EPYC).", "Our DFT code, r²SCAN DFPT Γ-point phonons, permittivity and Born charges with their ground state (5 atoms, 144 k-points, further k-points of its own for the field's response): 20 s on 16 vCPUs (AMD EPYC).", "pydefect, finite-size charge corrections, 23 runs: 2 to 3 s each on 4 vCPUs, summing to 47 s.", "Its runs, timed or not, include those on the perfect crystal, and the semilocal search for the defect's structures."]}}